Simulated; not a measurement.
{"molecule": "SiMe", "what": "The cross section and rate for the ionisation of methylsilicon by electrons, with its polarisability, in the gas", "formula": "CH3Si", "ligands": {"Me": "methyl"}, "about": "Each species is calculated as one molecule in vacuum, in its lowest form found. Molecules are chosen to fill series, and some have never been made.", "series": ["The ions of MMe, in the gas", "The ions of SiX, in the gas", "The ions of SiHₙMe, in the gas", "The ions of SiMeₙ, in the gas", "The ions of SiMeFₙ, in the gas", "The ions of SiMeClₙ, in the gas", "The ions of SiMeBrₙ, in the gas", "The ions of SiMeIₙ, in the gas", "The ions of SiMe(NH2)ₙ, in the gas", "The ions of SiMe(NMe2)ₙ, in the gas", "The ions of SiMe(OH)ₙ, in the gas", "The ions of SiMe(OMe)ₙ, in the gas", "The ions of SiMe(OEt)ₙ, in the gas"], "method": {"structure": "The lowest form found of the neutral, a doublet, from starts that the learned potential OrbMol-v2 proposed. It was relaxed in ωB97X-D3(BJ), in PySCF.", "cross_section": "The binary-encounter-Bethe (BEB) model of Kim and Rudd (Phys. Rev. A 50, 3954), a formula with no fitted constant, on the binding and kinetic energies of Hartree–Fock orbitals from PySCF 2.15.1. Those are in def2-TZVP. The level with the largest share (96%) of the orbital that ωB97X-D3(BJ)'s ion lacks is moved to ωB97M-V's vertical ionisation energy, as is any that lies above that, and the others keep Hartree–Fock's energies, which are often too deep. The rates depend strongly on those levels, so they're rougher than the peak. It's the total over all the ions that a collision gives, but leaves out excitation followed by autoionisation. Orbitals of like energies are listed together. Atoms beyond Ne have that basis uncontracted, and SBKJC core potentials, after Huo and Kim (Chem. Phys. Lett. 319, 576). Ionisation from those cores is left out.", "on_G₀W₀'s_levels": "The same sum, on ωB97X-D3(BJ)'s orbitals in that basis, with their binding energies from PySCF's G₀W₀ (density-fitted, by analytic continuation), and with no level moved. Each estimates a band of the photoelectron spectrum, without spin–orbit coupling, though beyond about 20 eV a real band often breaks up into satellites. Levels that DFT puts deeper than 40 eV only keep DFT's energies, and are marked so. A level's make-up is Löwdin's, in the free atoms' orbitals. Each spin has levels of its own, which only roughly stand for the ion's multiplets.", "dipole_and_polarisability": "ωB97M-V without its VV10 term, in PySCF, with all electrons in x2c-TZVPPall and diffuse functions. The polarisability is the electronic part alone, from the dipole in small static fields."}, "checks_against_measurements": ["On 13 measured peak cross sections of main-group molecules (etchants, CO2 and halides of Si, Ga, Ge and Sn), BEB on Hartree–Fock's levels is off by a mean of 1.54 Å² (20.6%), and it misses the limits that were set beforehand (20% in values, 50% in their differences, and 85% of those with the right sign). Its mean signed error is -9.8%, and its largest is 3.71 Å². Its differences between related molecules are 38% off, and 10 of the 11 that are clearly not zero have the right sign. On those 13, BEB on G₀W₀'s levels is off by 22.7%, and misses the limits too. On 7 more (alcohols, oxides of nitrogen and C2H2), which are too few to judge, the two are off by 12.5% and 20.6%, or 16.1% and 19.5% with a rough value for SiMe4.", "The rates, and the cross sections away from the peak, aren't checked.", "On 240 measured photoelectron bands up to 20 eV, of 50 small closed-shell molecules with no metal (matched in order), G₀W₀ is off by a mean of 0.24 eV (1.6%) and at most 1.0 eV, which passes the limit of 3% that was set beforehand. On 58 measured first bands of closed shells, many with heavy atoms, G₀W₀ is off by a mean of 0.15 eV (1.3%) and at most 0.5 eV, which passes the limit of 3% that was set beforehand. Radicals' aren't checked.", "On 16 measured polarisabilities (of hydrides, halides, three metallocenes and OsO4), ωB97M-V is off by a mean of 0.31 Å³ (3.6%), which passes the limit of 6% that was set beforehand, as do its trends. It had no case like this one, so this counts as unchecked."], "vertical_ionisation_energy_eV": {"ωB97M-V": 6.89, "PBE0-D3(BJ)": 7.2, "r²SCAN-D4": 7.27, "B2GP-PLYP-D3(BJ)": 7.05, "CCSD(T)": 7.1}, "Hartree–Fock_orbitals_[binding_eV,kinetic_eV,electrons]": [[7.4, 12.2, 1, "moved to the ionisation energy"], [9.5, 17.0, 1], [10.2, 20.0, 1], [14.9, 21.8, 1], [15.1, 24.7, 2], [15.4, 20.3, 1], [15.4, 24.7, 1], [16.7, 15.3, 1], [25.8, 31.4, 2], [305.1, 435.9, 2]], "BEB_cross_section_Å²": {"8 eV": 0.311, "10 eV": 0.885, "12 eV": 1.66, "15 eV": 2.59, "20 eV": 4.3, "30 eV": 6.28, "50 eV": 7.39, "70 eV": 7.29, "100 eV": 6.69, "200 eV": 4.91, "500 eV": 2.71, "1000 eV": 1.6}, "its_peak": {"eV": 56, "Å²": 7.42}, "BEB_rate_coefficient_for_Maxwellian_electrons_m³_per_s": {"kT = 2 eV": {"value": 1e-15, "with_the_methods'_highest_and_lowest_ionisation_energies": [7.9e-16, 1e-15]}, "kT = 3 eV": {"value": 4.7e-15, "with_the_methods'_highest_and_lowest_ionisation_energies": [4e-15, 4.7e-15]}, "kT = 5 eV": {"value": 1.9e-14, "with_the_methods'_highest_and_lowest_ionisation_energies": [1.8e-14, 1.9e-14]}, "kT = 10 eV": {"value": 7.2e-14, "with_the_methods'_highest_and_lowest_ionisation_energies": [6.8e-14, 7.2e-14]}}, "on_G₀W₀'s_levels": {"G₀W₀_levels_[binding_eV,kinetic_eV,electrons,make-up]": [[7.2, 12.4, 1, "94% Si 3p"], [9.6, 19.1, 1, "37% Si 3p, 32% Si 3s"], [10.0, 20.8, 1, "35% Si 3p, 30% C 2p"], [14.4, 24.7, 3, "58% C 2p, 35% H 1s"], [14.6, 25.2, 1, "59% C 2p, 35% H 1s"], [14.8, 17.3, 1, "46% C 2p, 43% Si 3s"], [15.4, 15.2, 1, "54% Si 3s, 38% C 2p"], [22.7, 31.9, 2, "51% C 2s, 36% H 1s"], [279.2, 435.5, 2, "99% C 1s", "DFT's"]], "BEB_cross_section_Å²": {"8 eV": 0.192, "10 eV": 0.71, "12 eV": 1.46, "15 eV": 2.43, "20 eV": 4.29, "30 eV": 6.43, "50 eV": 7.61, "70 eV": 7.52, "100 eV": 6.91, "200 eV": 5.07, "500 eV": 2.81, "1000 eV": 1.66}, "its_peak": {"eV": 56, "Å²": 7.65}, "BEB_rate_coefficient_for_Maxwellian_electrons_m³_per_s": {"kT = 2 eV": 8.2e-16, "kT = 3 eV": 4.2e-15, "kT = 5 eV": 1.8e-14, "kT = 10 eV": 7.1e-14}, "agreement": "Its first level, at 7.22 eV, is 5% above ωB97M-V's vertical ionisation energy. Its peak is 3% above that on Hartree–Fock's levels, and its rate at kT = 3 eV is 11% below theirs."}, "in_ωB97M-V": {"dipole_moment_D": 1.07, "mean_polarisability_Å³": 7.8}, "atoms_in_ωB97X-D3(BJ)_Å": "Si 0.000 0.000 0.000; C 0.670 -0.089 1.765; H 0.118 0.513 2.492; H 1.741 0.115 1.856; H 0.522 -1.145 2.048", "run_times": ["ωB97X-D3(BJ) relaxations of a neutral species, with its vibrations, and its single points in four functionals and with spin–orbit coupling, and its ions at that structure, its Hartree–Fock orbitals and its dipole in small fields, in PySCF (5 atoms): 129 s on 4 vCPUs (AMD EPYC).", "ωB97X-D3(BJ) single points of a neutral and its cation, with the neutral's Hartree–Fock orbitals and G0W0 levels, in PySCF (5 atoms): 28 s on 4 vCPUs (AMD EPYC)."]}